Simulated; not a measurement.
{"material": "Rh₂Sn on N-terminated diamond(001)", "family": "contacts to diamond", "design": {"semiconductor": "diamond", "face": "(001)", "contact": "Rh2Sn", "termination": "N"}, "name": "Rh₂Sn on N-terminated diamond(001)", "semiconductor": "diamond", "semiconductor_face": "(001)", "contact": "Rh2Sn", "contact_structure": "relaxed from COD 1522864", "contact_space_group": "Pnma", "spin": "none, so any magnetic order is left out", "terminating_element": "N", "segregated_element": null, "method": "Periodic cells of alternating semiconductor and contact, each with two interfaces and its own orientation of the contact, which takes the strain. The learned potential PET-MAD chose each cell's endings and arrangement. Our DFT code then relaxed all but the semiconductor's middle in r²SCAN (PAW, 480 eV). A barrier joins r²SCAN's Fermi level to the bulk's HSE06 band edges through the electrostatic potential in that middle, with spin–orbit coupling in the valence edge. It and the interface energy are means of the cell's two interfaces. The interface energy is against the bulk semiconductor and the strained contact, whose strain energy is the learned potential's, at the chemical potentials given, which are in the middle of any range that is left free, and against the pure element for any added atoms. That with no reservoir has each cell at the potentials that favour it least, of those that the two crystals allow. A relaxation has settled once its forces are under 0.12 eV/Å and the next step promises under 0.03 eV, or once they are under 0.35 eV/Å and two steps have gained under 0.03 eV.", "check_against_measurements": {"summary": "This method failed its comparison with measurements on such contacts. Against published hole barriers of 38 contacts on bare or terminated diamond, it was 0.62 eV off (root mean square), and 0.31 eV too high on average. The difference between two contacts or terminations was 0.66 eV off, which ties with the 0.67 eV of predicting none. Compounds and interface energies are unchecked. That comparison came before terminated faces were made to keep their order, and a rerun of most of those cases was no better. The calculated gap is 5.30 eV, against a measured 5.47 (as quoted by Baumann and Nemanich, Journal of Applied Physics 83, 2072, 1998). So these values are this method's, and aren't known to be a real contact's.", "properties": {}}, "notes": ["with one cell, the barrier is that of the arrangement found, and another search could give a different one", "every interface is clean and at 0 K; the search lets the outer 3 to 4 Å of each crystal mix, which for a reactive metal can take up most or all of the contact, as that may be only 11 Å thick", "the search is short and can miss the lowest arrangement, and the barriers have no image lowering or band bending", "the k-mesh is shifted to leave out the zone's centre, so states at a band's very edge aren't sampled; a negative barrier means that the Fermi level lies in the band, and its size is rough", "VASP supplied the band edges' small steps from the k-mesh to the true extrema, and the spin–orbit shift", "each face has one terminating atom for each of its outer atoms, and the search favoured arrangements that keep that layer on it under the contact"], "electron_barrier_eV": 3.48, "hole_barrier_eV": 1.82, "hse06_band_gap_eV": 5.3, "interface_energy_J_per_m2": 4.12, "interface_energy_with_no_reservoir_J_per_m2": 4.31, "values_are": "means over the cells", "cells_without_a_result": 0, "barrier_standard_error_eV": 0.17, "barrier_standard_error_is": "from the 0.17 eV by which such a contact's cells usually scatter", "chemical_potentials_against_the_elements_eV": {"C": 0.0, "Rh": -0.31, "Sn": -0.62}, "cells": [{"contact_face": "(011)", "contact_strains_percent": [6.8, -5.8], "area_angstrom2": 50.7, "formula": "C160N16Rh28Sn16", "electron_barrier_eV": 3.48, "hole_barrier_eV": 1.82, "interface_energy_J_per_m2": 4.12, "k_mesh": [6, 4, 1], "largest_force_eV_per_angstrom": 0.266, "relaxation_settled": true, "thickest_mixed_layer_angstrom": 0.0, "contact_atoms": 44, "contact_atoms_over_3.6_angstrom_from_the_semiconductors": 36, "structure_from_the_learned_potential": {"lattice_angstrom": [[2.518, 5.035, 0.0], [-7.553, 5.035, 0.0], [3.886, -1.533, 34.827]], "species": ["Rh", "Rh", "Rh", "Rh", "Rh", "Rh", "Sn", "Sn", "Sn", "Sn", "Rh", "Rh", "N", "N", "N", "N", "N", "N", "N", "N", "C", "C", "C", "C", "C", "C", "C", "C", "C", "C", "C", "C", "C", "C", "C", "C", "C", "C", "C", "C", "C", "C", "C", "C", "C", "C", "C", "C", "C", "C", "C", "C", "C", "C", "C", "C", "C", "C", "C", "C", "C", "C", "C", "C", "C", "C", "C", "C", "C", "C", "C", "C", "C", "C", "C", "C", "C", "C", "C", "C", "C", "C", "C", "C", "C", "C", "C", "C", "C", "C", "C", "C", "C", "C", "C", "C", "C", "C", "C", "C", "C", "C", "C", "C", "C", "C", "C", "C", "C", "C", "C", "C", "C", "C", "C", "C", "C", "C", "C", "C", "C", "C", "C", "C", "C", "C", "C", "C", "C", "C", "C", "C", "C", "C", "C", "C", "C", "C", "C", "C", "C", "C", "C", "C", "C", "C", "C", "C", "C", "C", "C", "C", "C", "C", "C", "C", "C", "C", "C", "C", "C", "C", "C", "C", "C", "C", "C", "C", "C", "C", "C", "C", "C", "C", "C", "C", "C", "C", "C", "C", "N", "N", "N", "N", "N", "N", "N", "N", "Rh", "Rh", "Sn", "Sn", "Sn", "Sn", "Rh", "Rh", "Rh", "Rh", "Rh", "Rh", "Rh", "Rh", "Sn", "Sn", "Sn", "Sn", "Rh", "Rh", "Rh", "Rh", "Rh", "Rh", "Rh", "Rh", "Sn", "Sn", "Sn", "Sn", "Rh", "Rh"], "cartesian_positions_angstrom": [[-4.438, 3.963, -15.011], [0.57, 3.547, -14.976], [-0.526, 0.912, -14.899], [-2.923, 6.356, -14.737], [-2.075, 3.344, -13.932], [-5.537, 6.328, -13.756], [-0.53, 5.726, -13.793], [-4.159, 8.642, -13.546], [-0.092, 2.376, -12.639], [-3.67, 5.075, -12.429], [1.47, 4.917, -12.238], [-1.57, 7.573, -12.238], [-2.582, 2.519, -10.704], [0.043, 5.007, -10.67], [-2.543, 5.058, -10.611], [-4.918, 7.547, -10.588], [-2.687, 7.555, -10.598], [-5.081, 5.053, -10.593], [-7.486, 5.021, -10.586], [0.129, 2.503, -10.573], [-0.006, 6.286, -9.862], [-2.542, 3.771, -9.847], [0.031, 3.778, -9.819], [0.039, 1.258, -9.783], [-2.558, 6.277, -9.781], [-5.075, 3.802, -9.779], [-5.0, 8.8, -9.768], [-5.025, 6.294, -9.772], [-1.265, 3.767, -8.93], [-1.266, 6.287, -8.92], [-1.255, 1.266, -8.919], [-3.786, 3.769, -8.903], [1.272, 3.771, -8.884], [-6.282, 6.296, -8.858], [-3.782, 6.277, -8.855], [-3.774, 8.825, -8.848], [-1.26, 2.517, -8.029], [-1.257, 5.026, -8.034], [1.254, 5.035, -8.019], [-1.261, 7.546, -8.023], [-3.781, 5.024, -7.995], [1.264, 2.52, -7.988], [-3.771, 7.547, -7.986], [-6.292, 5.04, -7.977], [-2.518, 2.517, -7.131], [-0.003, 5.038, -7.125], [-0.003, 2.517, -7.118], [-2.511, 5.022, -7.125], [-2.515, 7.548, -7.107], [-0.007, 0.008, -7.111], [-5.029, 7.557, -7.1], [-5.035, 5.032, -7.099], [-0.004, 6.296, -6.234], [-0.004, 3.776, -6.233], [-2.514, 3.772, -6.231], [-2.515, 6.284, -6.23], [-0.001, 1.259, -6.223], [-5.039, 8.817, -6.22], [-5.031, 3.774, -6.216], [-5.034, 6.295, -6.215], [-1.259, 3.773, -5.34], [-1.262, 1.26, -5.342], [-1.262, 6.291, -5.34], [-3.771, 3.772, -5.333], [-3.775, 6.296, -5.336], [-6.296, 6.295, -5.331], [1.256, 3.78, -5.339], [-3.776, 8.809, -5.336], [-3.774, 2.512, -4.448], [-1.26, 2.515, -4.448], [-1.258, 5.032, -4.451], [-3.776, 7.553, -4.445], [-6.295, 5.032, -4.448], [-3.776, 5.037, -4.449], [1.257, 2.521, -4.447], [1.259, 5.036, -4.449], [-5.036, 7.553, -3.561], [-7.553, 5.036, -3.561], [-2.518, 5.036, -3.561], [-2.518, 7.553, -3.561], [-5.036, 5.036, -3.561], [0.0, 2.518, -3.561], [0.0, 5.036, -3.561], [-2.518, 2.518, -3.561], [-5.036, 8.812, -2.67], [0.0, 1.259, -2.67], [-2.518, 6.294, -2.67], [-5.036, 3.777, -2.67], [-5.036, 6.294, -2.67], [0.0, 3.777, -2.67], [0.0, 6.294, -2.67], [-2.518, 3.777, -2.67], [-3.777, 6.294, -1.78], [-3.777, 8.812, -1.78], [-1.259, 3.777, -1.78], [-1.259, 6.294, -1.78], [-3.777, 3.777, -1.78], [-6.294, 6.294, -1.78], [1.259, 3.777, -1.78], [-1.259, 1.259, -1.78], [-3.777, 7.553, -0.89], [-6.294, 5.036, -0.89], [-1.259, 5.036, -0.89], [-3.777, 2.518, -0.89], [-3.777, 5.036, -0.89], [-6.294, 7.553, -0.89], [1.259, 5.036, -0.89], [-1.259, 2.518, -0.89], [-2.518, 5.036, 0.0], [-2.518, 7.553, 0.0], [0.0, 2.518, 0.0], [0.0, 5.036, 0.0], [-2.518, 2.518, 0.0], [-5.036, 5.036, 0.0], [-5.036, 7.553, 0.0], [-7.553, 5.036, 0.0], [-2.518, 6.294, 0.89], [-5.036, 3.777, 0.89], [0.0, 3.777, 0.89], [0.0, 6.294, 0.89], [-2.518, 3.777, 0.89], [-5.036, 6.294, 0.89], [-5.036, 8.812, 0.89], [0.0, 1.259, 0.89], [-1.259, 3.777, 1.78], [-1.259, 6.294, 1.78], [-6.294, 6.294, 1.78], [1.259, 3.777, 1.78], [-1.259, 1.259, 1.78], [-3.777, 3.777, 1.78], [-3.777, 6.294, 1.78], [-3.777, 8.812, 1.78], [-1.259, 5.036, 2.67], [-1.259, 7.553, 2.67], [-6.294, 7.553, 2.67], [1.259, 5.036, 2.67], [-1.259, 2.518, 2.67], [-3.777, 5.036, 2.67], [-3.777, 7.553, 2.67], [-6.294, 5.036, 2.67], [0.0, 2.518, 3.561], [0.0, 5.036, 3.561], [-5.036, 5.036, 3.561], [-5.036, 7.553, 3.561], [-7.553, 5.036, 3.561], [-2.518, 2.518, 3.561], [-2.518, 5.036, 3.561], [-2.518, 7.553, 3.561], [-0.003, 1.263, 4.436], [-5.036, 6.287, 4.444], [-5.043, 8.807, 4.44], [-0.006, 6.299, 4.453], [-5.036, 3.776, 4.455], [-0.003, 3.778, 4.45], [-2.517, 3.78, 4.458], [-2.52, 6.292, 4.458], [-6.299, 6.29, 5.317], [-1.257, 1.267, 5.332], [-3.785, 8.806, 5.332], [1.255, 3.776, 5.327], [-3.774, 3.768, 5.358], [-3.78, 6.285, 5.351], [-1.26, 6.3, 5.363], [-1.263, 3.783, 5.36], [1.265, 5.048, 6.19], [-6.306, 5.038, 6.196], [-6.294, 7.539, 6.19], [-3.794, 7.549, 6.219], [-1.254, 2.525, 6.235], [-3.777, 5.019, 6.252], [-1.26, 5.045, 6.254], [-3.776, 2.522, 6.263], [-5.067, 7.566, 7.11], [2.509, 5.034, 7.103], [-5.071, 5.037, 7.113], [0.033, 2.487, 7.111], [0.037, 5.049, 7.109], [-2.552, 7.548, 7.148], [-2.498, 2.521, 7.182], [-2.515, 5.035, 7.197], [-5.171, 3.79, 7.899], [0.154, 3.772, 7.925], [-5.15, 8.824, 7.925], [-5.105, 6.306, 7.923], [0.046, 1.237, 7.925], [0.021, 6.266, 7.938], [-2.554, 6.319, 7.997], [-2.458, 3.771, 8.039], [-0.957, 3.764, 9.566], [-3.978, 6.413, 9.57], [-1.365, 1.225, 9.752], [-4.928, 3.913, 9.963], [-5.897, 7.731, 10.879], [-1.974, 5.609, 11.129], [-7.036, 5.019, 11.073], [-2.953, 2.955, 11.273], [0.422, 4.965, 12.056], [-4.494, 5.375, 12.225], [-3.083, 7.782, 12.299], [-0.59, 2.33, 12.341], [-5.568, 7.768, 13.492], [-2.145, 4.731, 13.628], [-0.738, 7.235, 13.71], [-6.811, 5.154, 13.609], [-0.117, 3.52, 14.751], [-3.696, 6.561, 14.809], [-4.734, 4.079, 14.822], [1.132, 5.898, 14.844], [-6.313, 6.424, 15.966], [-1.388, 6.008, 16.102], [-4.786, 8.804, 16.048], [-2.378, 3.353, 16.19], [0.252, 3.885, 17.317], [-3.96, 5.701, 17.33], [-2.474, 8.252, 17.342], [-1.016, 1.229, 17.412], [-1.885, 4.623, 18.54], [-5.439, 7.578, 18.45], [-6.542, 5.04, 18.524], [-0.609, 7.039, 18.668]]}, "structure_relaxed_in_r2scan": {"lattice_angstrom": [[2.518, 5.035, 0.0], [-7.553, 5.035, 0.0], [3.905, -1.642, 34.917]], "species": ["Rh", "Rh", "Rh", "Rh", "Rh", "Rh", "Sn", "Sn", "Sn", "Sn", "Rh", "Rh", "N", "N", "N", "N", "N", "N", "N", "N", "C", "C", "C", "C", "C", "C", "C", "C", "C", "C", "C", "C", "C", "C", "C", "C", "C", "C", "C", "C", "C", "C", "C", "C", "C", "C", "C", "C", "C", "C", "C", "C", "C", "C", "C", "C", "C", "C", "C", "C", "C", "C", "C", "C", "C", "C", "C", "C", "C", "C", "C", "C", "C", "C", "C", "C", "C", "C", "C", "C", "C", "C", "C", "C", "C", "C", "C", "C", "C", "C", "C", "C", "C", "C", "C", "C", "C", "C", "C", "C", "C", "C", "C", "C", "C", "C", "C", "C", "C", "C", "C", "C", "C", "C", "C", "C", "C", "C", "C", "C", "C", "C", "C", "C", "C", "C", "C", "C", "C", "C", "C", "C", "C", "C", "C", "C", "C", "C", "C", "C", "C", "C", "C", "C", "C", "C", "C", "C", "C", "C", "C", "C", "C", "C", "C", "C", "C", "C", "C", "C", "C", "C", "C", "C", "C", "C", "C", "C", "C", "C", "C", "C", "C", "C", "C", "C", "C", "C", "C", "C", "N", "N", "N", "N", "N", "N", "N", "N", "Rh", "Rh", "Sn", "Sn", "Sn", "Sn", "Rh", "Rh", "Rh", "Rh", "Rh", "Rh", "Rh", "Rh", "Sn", "Sn", "Sn", "Sn", "Rh", "Rh", "Rh", "Rh", "Rh", "Rh", "Rh", "Rh", "Sn", "Sn", "Sn", "Sn", "Rh", "Rh"], "cartesian_positions_angstrom": [[-4.393, 4.036, -15.106], [0.497, 3.563, -15.166], [-0.587, 0.98, -14.921], [-2.971, 6.491, -14.582], [-2.069, 3.173, -14.022], [-5.604, 6.247, -13.752], [-0.593, 5.636, -13.82], [-4.217, 8.671, -13.603], [-0.031, 2.481, -12.642], [-3.635, 5.007, -12.485], [1.464, 5.005, -12.276], [-1.535, 7.535, -12.238], [-2.552, 2.524, -10.703], [0.019, 5.015, -10.678], [-2.539, 5.052, -10.621], [-4.958, 7.55, -10.582], [-2.672, 7.555, -10.608], [-5.091, 5.047, -10.607], [-7.465, 5.031, -10.62], [0.125, 2.515, -10.572], [-0.001, 6.294, -9.867], [-2.533, 3.766, -9.852], [0.032, 3.786, -9.823], [0.036, 1.262, -9.797], [-2.555, 6.285, -9.799], [-5.071, 3.797, -9.794], [-5.011, 8.804, -9.788], [-5.034, 6.299, -9.79], [-1.256, 3.785, -8.932], [-1.262, 6.293, -8.929], [-1.257, 1.275, -8.926], [-3.785, 3.77, -8.911], [1.271, 3.791, -8.888], [-6.284, 6.298, -8.869], [-3.784, 6.289, -8.87], [-3.777, 8.824, -8.864], [-1.26, 2.53, -8.037], [-1.264, 5.039, -8.034], [1.267, 5.052, -8.02], [-1.258, 7.55, -8.028], [-3.785, 5.029, -8.01], [1.263, 2.528, -8.002], [-3.774, 7.554, -7.994], [-6.291, 5.043, -7.988], [-2.516, 2.52, -7.133], [0.001, 5.044, -7.135], [-0.004, 2.528, -7.125], [-2.52, 5.034, -7.128], [-2.511, 7.554, -7.116], [-0.001, 0.014, -7.109], [-5.034, 7.56, -7.108], [-5.034, 5.032, -7.104], [-0.004, 6.299, -6.239], [-0.001, 3.786, -6.24], [-2.514, 3.779, -6.238], [-2.516, 6.294, -6.235], [0.0, 1.271, -6.228], [-5.039, 8.819, -6.226], [-5.033, 3.776, -6.22], [-5.032, 6.297, -6.226], [-1.257, 3.777, -5.345], [-1.261, 1.263, -5.345], [-1.26, 6.297, -5.343], [-3.771, 3.778, -5.34], [-3.774, 6.295, -5.339], [-6.291, 6.3, -5.338], [1.256, 3.783, -5.341], [-3.779, 8.814, -5.336], [-3.776, 2.521, -4.452], [-1.259, 2.52, -4.453], [-1.259, 5.037, -4.454], [-3.776, 7.554, -4.45], [-6.294, 5.04, -4.45], [-3.775, 5.038, -4.45], [1.258, 2.524, -4.45], [1.257, 5.04, -4.452], [-5.036, 7.553, -3.561], [-7.553, 5.036, -3.561], [-2.518, 5.036, -3.561], [-2.518, 7.553, -3.561], [-5.036, 5.036, -3.561], [0.0, 2.518, -3.561], [0.0, 5.036, -3.561], [-2.518, 2.518, -3.561], [-5.036, 8.812, -2.67], [0.0, 1.259, -2.67], [-2.518, 6.294, -2.67], [-5.036, 3.777, -2.67], [-5.036, 6.294, -2.67], [0.0, 3.777, -2.67], [0.0, 6.294, -2.67], [-2.518, 3.777, -2.67], [-3.777, 6.294, -1.78], [-3.777, 8.812, -1.78], [-1.259, 3.777, -1.78], [-1.259, 6.294, -1.78], [-3.777, 3.777, -1.78], [-6.294, 6.294, -1.78], [1.259, 3.777, -1.78], [-1.259, 1.259, -1.78], [-3.777, 7.553, -0.89], [-6.294, 5.036, -0.89], [-1.259, 5.036, -0.89], [-3.777, 2.518, -0.89], [-3.777, 5.036, -0.89], [-6.294, 7.553, -0.89], [1.259, 5.036, -0.89], [-1.259, 2.518, -0.89], [-2.518, 5.036, 0.0], [-2.518, 7.553, 0.0], [0.0, 2.518, 0.0], [0.0, 5.036, 0.0], [-2.518, 2.518, 0.0], [-5.036, 5.036, 0.0], [-5.036, 7.553, 0.0], [-7.553, 5.036, 0.0], [-2.518, 6.294, 0.89], [-5.036, 3.777, 0.89], [0.0, 3.777, 0.89], [0.0, 6.294, 0.89], [-2.518, 3.777, 0.89], [-5.036, 6.294, 0.89], [-5.036, 8.812, 0.89], [0.0, 1.259, 0.89], [-1.259, 3.777, 1.78], [-1.259, 6.294, 1.78], [-6.294, 6.294, 1.78], [1.259, 3.777, 1.78], [-1.259, 1.259, 1.78], [-3.777, 3.777, 1.78], [-3.777, 6.294, 1.78], [-3.777, 8.812, 1.78], [-1.259, 5.036, 2.67], [-1.259, 7.553, 2.67], [-6.294, 7.553, 2.67], [1.259, 5.036, 2.67], [-1.259, 2.518, 2.67], [-3.777, 5.036, 2.67], [-3.777, 7.553, 2.67], [-6.294, 5.036, 2.67], [0.0, 2.518, 3.561], [0.0, 5.036, 3.561], [-5.036, 5.036, 3.561], [-5.036, 7.553, 3.561], [-7.553, 5.036, 3.561], [-2.518, 2.518, 3.561], [-2.518, 5.036, 3.561], [-2.518, 7.553, 3.561], [-0.003, 1.262, 4.44], [-5.033, 6.288, 4.448], [-5.03, 8.812, 4.441], [-0.002, 6.299, 4.45], [-5.038, 3.774, 4.452], [-0.004, 3.779, 4.45], [-2.518, 3.776, 4.459], [-2.512, 6.293, 4.458], [-6.299, 6.294, 5.323], [-1.258, 1.268, 5.335], [-3.78, 8.807, 5.34], [1.262, 3.779, 5.324], [-3.78, 3.77, 5.359], [-3.776, 6.289, 5.35], [-1.252, 6.298, 5.364], [-1.26, 3.782, 5.357], [1.264, 5.046, 6.197], [-6.3, 5.04, 6.204], [-6.295, 7.547, 6.197], [-3.788, 7.546, 6.223], [-1.25, 2.524, 6.239], [-3.776, 5.024, 6.25], [-1.259, 5.042, 6.255], [-3.777, 2.519, 6.26], [-5.061, 7.571, 7.12], [2.514, 5.026, 7.117], [-5.066, 5.038, 7.129], [0.035, 2.496, 7.128], [0.035, 5.045, 7.123], [-2.547, 7.548, 7.152], [-2.501, 2.527, 7.179], [-2.517, 5.039, 7.196], [-5.153, 3.782, 7.9], [0.153, 3.777, 7.936], [-5.108, 8.818, 7.923], [-5.12, 6.306, 7.949], [0.05, 1.241, 7.935], [0.021, 6.276, 7.947], [-2.534, 6.319, 8.007], [-2.49, 3.77, 8.029], [-0.983, 3.796, 9.567], [-3.979, 6.326, 9.605], [-1.397, 1.287, 9.808], [-5.007, 3.816, 9.971], [-5.854, 7.697, 10.929], [-1.92, 5.702, 11.147], [-6.986, 5.083, 11.082], [-2.965, 3.13, 11.348], [0.454, 4.844, 11.908], [-4.447, 5.322, 12.248], [-3.01, 7.772, 12.497], [-0.641, 2.263, 12.428], [-5.597, 7.67, 13.535], [-2.007, 4.793, 13.633], [-0.652, 7.281, 13.78], [-6.824, 5.078, 13.626], [-0.117, 3.387, 14.822], [-3.67, 6.523, 14.831], [-4.711, 4.103, 14.91], [1.086, 5.752, 14.892], [-6.349, 6.321, 16.016], [-1.434, 6.041, 16.182], [-4.731, 8.693, 16.065], [-2.333, 3.377, 16.227], [0.299, 3.943, 17.347], [-3.972, 5.596, 17.339], [-2.496, 8.212, 17.418], [-1.014, 1.273, 17.416], [-1.857, 4.619, 18.62], [-5.512, 7.457, 18.464], [-6.677, 4.911, 18.613], [-0.568, 7.062, 18.708]]}}], "notes_on_the_results": {"notes": ["the search could add or remove atoms at the chemical potentials given, as if from a reservoir, and the interface energy includes what that gained; had the two crystals been their only source, with pure elements left over, the same cells would give 4.31 J/m², or less if those elements reacted in turn"]}, "run_times": ["structure search with the learned potential PET-MAD (220 atoms): 1,833 s on 16 vCPUs (AMD EPYC).", "r²SCAN relaxation in our DFT code (220 atoms): 363 s on 16 vCPUs (AMD EPYC).", "r²SCAN single point in our DFT code (220 atoms): 1,636 s on 16 vCPUs (AMD EPYC)."]}